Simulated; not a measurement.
{"formula": "CaZrO3", "space_group": "Pnma", "property": "point defect", "of": {"defect": "Ca on Zr's site"}, "method": {"name": "DD-RSH-CAM supercell at one k-point, with the atoms relaxed from where r²SCAN left them after a search in PBEsol, and corrected for its size, with r²SCAN's changes of energy in a larger supercell of 200 atoms", "program": "VASP 6.6.1, with our DFT code for the band gap and the permittivities, and pydefect 0.10.1 for the correction", "known_error": "This sort of defect wasn't checked systematically, but donors' levels deeper than 0.1 eV were 0.4 eV from measured ones on average, and anion vacancies' 0.2 eV; those tests had no larger supercell and no relaxation in the hybrid."}, "notes": ["Charges from +4 to −2 were calculated, in a supercell of 80 atoms whose images lie 11.2 Å apart. There, at one mean-value k-point, away from Γ, VASP relaxed 52 defect structures with PBEsol, and then, with r²SCAN, the best at each charge that the defect held. A relaxation stops, often at its first step in the second functional, once it is predicted to gain under 4 meV more in the first or 8 meV in the second, and that gain is counted. One that runs out of steps may have up to 50 meV left. The size correction (after Kumagai and Oba) uses a static permittivity of 29 to 53 by axis.", "The remaining notes are on the crystal's structure and ground state.", "The gap in r²SCAN is typically 20 to 30% too narrow, by our tests."], "caution": "Some of these results are doubtful; see the notes after them.", "structure": {"cell": {"a": 5.771, "b": 8.013, "c": 5.579}, "sites": [["Ca", "4c", 0.0516, 0.25, 0.4862], ["Zr", "4a", 0, 0, 0], ["O", "4c", 0.4583, 0.25, 0.6078], ["O", "8d", 0.2002, 0.5573, 0.6975]], "relaxed_in": "r²SCAN", "starting_structure": "a measured one from the Crystallography Open Database"}, "values": {"host_band_gap_eV": 7.02, "stable_charges": [4, 3, 2, -1, -2], "further_charges_may_be_stable": true, "transition_levels": [{"charges": "+4/+3", "above_valence_band_eV": 1.14, "below_conduction_band_eV": 5.88}, {"charges": "+3/+2", "above_valence_band_eV": 1.77, "below_conduction_band_eV": 5.25}, {"charges": "+2/-1", "above_valence_band_eV": 1.98, "below_conduction_band_eV": 5.04}, {"charges": "-1/-2", "above_valence_band_eV": 2.08, "below_conduction_band_eV": 4.94}]}, "ground_state": {"method": "r²SCAN", "program": "our DFT code", "energy_above_hull_meV_per_atom": 0, "magnetic_order": "none"}, "notes_on_the_results": {"notes": ["VASP then relaxed the perfect cell and eight of the defect's structures in DD-RSH-CAM, on the same lattice. The perfect cell's atoms moved by up to 0.03 Å, which gained 0.11 eV, and the defect's structures were given the same moves beforehand. The valence-band top is the perfect cell's highest level, moved by r²SCAN's step from its k-point to the true top. The gap of 7.02 eV is DD-RSH-CAM's by our DFT code on r²SCAN's structure, plus the 0.04 eV by which relaxing widened it at the cell's k-point. DD-RSH-CAM's share of exact exchange falls from 100% at short range to 24% at long range, which is the inverse of the crystal's electronic permittivity, and is half way between at 0.3 Å. Where a band edge is made of d levels whose shell isn't full, DD-RSH-CAM's gap can be far too wide: by 1 to 3 eV in the monoxides from MnO to NiO (Liu et al., 2020, J. Phys.: Condens. Matter 32, 015502). In our tests it is 0.7 eV too wide in TiO₂, whose shell is empty, and in LiCoO₂, whose cobalt has no moment, it is 6.5 eV where HSE06 gives 4.2.", "With r²SCAN, VASP also relaxed the states that are stable or nearly so in a larger supercell, of 200 atoms whose images lie 14.9 Å apart, and corrected them likewise. That changed their energies by +0.01 eV at +2, −0.01 eV at 0, −0.02 eV at −1 and −0.01 eV at −2. DD-RSH-CAM wasn't run in that cell, and its energies at those charges are given the same changes.", "As the Fermi level rises through the gap, the defect's charge goes from +4 to +3, then +2, then −1, then −2. (+4/+3) lies 1.14 eV above the valence-band top and 5.88 eV below the conduction-band bottom. (+3/+2) lies 1.77 eV above the valence-band top and 5.25 eV below the conduction-band bottom. (+2/−1) lies 1.98 eV above the valence-band top and 5.04 eV below the conduction-band bottom. It takes more than one electron at once (negative U), and there the charge +1 lies 0.22 eV higher and 0 lies 0.04 eV higher. (−1/−2) lies 2.08 eV above the valence-band top and 4.94 eV below the conduction-band bottom.", "Counting from the valence-band top, the study from r²SCAN's energies, in HSE06's gap of 5.6 eV, has (+2/−1) unsettled at 0.90 eV; (−1/−2) at 1.31 eV. That puts (−1/−2) 4.33 eV below HSE06's conduction-band bottom. That study's energy at a charge of −1 isn't plain r²SCAN's, whose self-interaction tends to spread a carrier. The trapped hole's energy is taken from its orbital, as calculated in the same structure without that carrier.", "At a charge of −2, it has 6 O at 2.26 Å, where Zr had 6 O at 2.09 Å. At a charge of −1, with one unpaired electron and 79% of the atoms' spin on one O, it has 6 O at 2.22 to 2.41 Å, where Zr had 6 O at 2.09 Å. At a charge of +2, it has 6 O at 2.18 to 2.61 Å, where Zr had 6 O at 2.09 Å, and one O atom has moved 1.9 Å off its site. At a charge of +3, with one unpaired electron and 84% of the atoms' spin on one O, it has 6 O at 2.16 to 2.61 Å, where Zr had 6 O at 2.09 Å, and one O atom has moved 1.9 Å off its site. At a charge of +4, with four unpaired electrons and 82% of the atoms' spin on five O, it has 6 O at 2.20 to 2.38 Å, where Zr had 6 O at 2.09 Å, and lies 0.5 Å off the site, and 2 O atoms have moved 0.8 to 0.9 Å off their sites.", "At a charge of 0 it can rearrange, but the best such structure that was found misses being stable by 0.04 eV where it comes nearest: it has 6 O at 2.18 to 2.27 Å, where Zr had 6 O at 2.09 Å, and 2 O atoms have moved 0.7 to 0.9 Å off their sites.", "The defect's own relaxation in DD-RSH-CAM gained 0.60 eV at +4, 0.74 eV at +3, 0.18 eV at +2, 0.14 eV at +1, 0.05 eV at 0, 0.06 eV at −1 and 0.03 eV at −2. With self-interaction taken out, the study in r²SCAN traps a hole 1.31 eV from the valence-band top, at a charge of −1. Methods can differ by half an eV or more on such a carrier, even on one structure.", "The following capture's numbers are only for information, and aren't settled, since one of its two states isn't counted as stable. At a charge of +2 the defect can capture an electron from the conduction-band bottom, which frees 4.82 eV. The atoms then move, by 3.8 amu^½ Å in mass-weighted distance, and give 4.09 eV to phonons, so the emission peaks at 0.73 eV. Of that relaxation, 0.42 eV is the correction for the cell's size, mostly for the ions' polarisation beyond it. The motion and its forces are only those within the cell. By the forces that set off that motion, the phonons' mean energy is 32 meV, and so the Huang–Rhys factor is 130. That makes the band 0.85 eV wide at half its height in the cold, and 1.15 eV at 300 K. The two states' parabolas cross 0.03 eV up, which is the classical barrier to capture without light. Any error in DD-RSH-CAM's gap passes into these energies. This capture is at the level (+2/+1), 2.20 eV above the valence-band top and 4.82 eV below the conduction-band bottom. That isn't among the levels above, since the state at a charge of +1 misses being stable by 0.22 eV where it comes nearest. In that state, with one unpaired electron and 87% of the atoms' spin on two O, it has 6 O at 2.20 to 2.34 Å, where Zr had 6 O at 2.09 Å, and one O atom has moved 1.6 Å off its site.", "Each charge's spin was chosen in PBEsol, at a k-point that splits degenerate levels, so a higher one may be the true one. This Ca has no valence electron left to give once the defect's charge is −2, so at +2 the further holes are on the host's atoms, some of which may have formed a new bond. Only the nearest neighbours are listed, so longer bonds may be left out.", "The remaining notes are on the crystal's structure and ground state.", "Learned potentials relaxed some other structures of this formula and put them higher, and DFT didn't calculate them, so one may still be lower."]}, "run_times": {"this_property": ["Our DFT code, r²SCAN DFPT permittivity and Born charges with their ground state (20 atoms, 36 k-points, further k-points of its own for the field's response): 13 s on 16 vCPUs (AMD EPYC).", "Our DFT code, RPA@r²SCAN dielectric matrix at one q-point with its ground state (20 atoms, 2 k-points, 1,076 empty bands, 150 eV screening cutoff): 20 s on 16 vCPUs (AMD EPYC).", "Our DFT code, DD-RSH-CAM single point (20 atoms, 24 k-points): 47 s on 16 vCPUs (AMD EPYC).", "Our DFT code, DD-RSH-CAM's screened stand-in single point with band energies (20 atoms, 24 k-points, bands at 5 k-points): 76 s on 16 vCPUs (AMD EPYC).", "Our DFT code, r²SCAN single point (20 atoms, 36 k-points): 9 s on 4 vCPUs (Intel Xeon 6975P-C).", "Our DFT code, HSE06 single point with band energies (20 atoms, 24 k-points, bands at 5 k-points): 79 s on 16 vCPUs (Intel Xeon).", "Our DFT code, r²SCAN single point with band energies (20 atoms, 90 k-points, bands at 4 k-points): 9 s on 4 vCPUs (AMD EPYC 9R45).", "Our DFT code, r²SCAN DFPT Γ-point phonons, permittivity and Born charges with their ground state (20 atoms, 36 k-points, further k-points of its own for the field's response): 32 s on 16 vCPUs (AMD EPYC).", "pydefect, finite-size charge corrections, 64 runs: 2 to 5 s each on 4 vCPUs, summing to 2.6 min.", "Its runs, timed or not, include those on the perfect crystal, and the semilocal search for the defect's structures."]}}